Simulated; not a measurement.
{"formula": "Cu2WS4", "space_group": "I-42m", "property": "point defect", "of": {"defect": "Nb on W's site"}, "method": {"name": "DD-RSH-CAM supercell at one k-point, with the atoms held where r²SCAN+rVV10 left them after a search in PBEsol, and corrected for its size", "program": "VASP 6.6.1, with our DFT code for the band gap and the permittivities, and pydefect 0.10.1 for the correction", "known_error": "Four deep acceptors' levels were 0.4 to 1.2 eV deeper than measured."}, "notes": ["Charges from +1 to −1 were calculated, in a supercell of 56 atoms whose images lie 10.8 Å apart. There, at one mean-value k-point, away from Γ, VASP relaxed nine defect structures with PBEsol, and then, with r²SCAN+rVV10, the best at each charge that the defect held. A relaxation stops, often at its first step in the second functional, once it is predicted to gain under 4 meV more in the first or 8 meV in the second, and that gain is counted. One that runs out of steps may have up to 50 meV left. The size correction (after Kumagai and Oba) uses a static permittivity of 5.0 to 7.5 by axis.", "Where Nb has a partly filled d or f shell, its levels are less sure, since its structures and spins come from semilocal functionals, and a hybrid too can misplace such a shell.", "Each charge's spin was chosen at a k-point that splits degenerate levels, and in PBEsol unless another came close there, so a higher one may be the true one. Only the nearest neighbours are listed, so longer bonds may be left out.", "The remaining notes are on the crystal's structure and ground state.", "r²SCAN+rVV10 puts Cu's and Ag's filled d levels too high, so such a compound's gap is typically 0.6 to 1.1 eV too narrow, and can close."], "caution": "Some of these results are doubtful; see the notes after them.", "values": {"host_band_gap_eV": 2.8, "stable_charges": [1, 0, -1], "transition_levels": [{"charges": "+1/0", "above_valence_band_eV": 0.44, "below_conduction_band_eV": 2.37}, {"charges": "0/-1", "above_valence_band_eV": 0.73, "below_conduction_band_eV": 2.07}]}, "structure": {"cell": {"a": 5.393, "c": 10.119}, "sites": [["Cu", "4c", 0, 0.5, 0], ["W", "2a", 0, 0, 0], ["S", "8i", 0.239, 0.239, 0.1274]], "relaxed_in": "r²SCAN+rVV10", "starting_structure": "a measured one from the Crystallography Open Database"}, "ground_state": {"method": "r²SCAN+rVV10", "program": "our DFT code", "energy_above_hull_meV_per_atom": 39, "magnetic_order": "none"}, "repeats": [{"of": "the study of a defect in DD-RSH-CAM", "report": ["Our DFT code repeated one DD-RSH-CAM run for each charge that counts, on the structure that was picked from VASP's runs, with its own PAW files. Counting from the valence-band top, it has (+1/0) at 0.15 eV (0.44 eV); (0/−1) at 0.98 eV (0.73 eV). VASP's values are in brackets. The gap, the step from the supercell's k-point to the true valence-band top and the permittivity weren't repeated. Our DFT code's orbitals weren't examined, so VASP's runs decide which states count."], "run_times": {"this_calculation": ["Our DFT code, DD-RSH-CAM single point, 4 runs (56 atoms, 1 k-point): from 5.2 min (charged cell) to 76 min (spin-polarised) on 16 vCPUs (AMD EPYC), summing to 2.5 h.", "pydefect, finite-size charge corrections, 2 runs: 2 s each on 4 vCPUs.", "Our DFT code, r²SCAN+rVV10 single point with band energies (7 atoms, 147 k-points, bands at 26 k-points): 9 s on 4 vCPUs (AMD EPYC).", "Together these used 40 vCPU-hours."]}}], "notes_on_the_results": {"notes": ["VASP then ran DD-RSH-CAM on three of the defect's structures and on the perfect cell, with the atoms held. Those are the states that were stable in r²SCAN or might become so, with any other spin that lay lowest in PBEsol but that neither of the two could hold, and the hybrid hasn't tested any other charge. The valence-band top is the perfect cell's highest level, moved by r²SCAN's step from its k-point to the true top, and the gap of 2.8 eV is DD-RSH-CAM's by our DFT code. These values leave out spin–orbit coupling, which narrows the ground state's gap by 0.02 eV. DD-RSH-CAM's share of exact exchange falls from 100% at short range to 16% at long range, which is the inverse of the crystal's electronic permittivity, and is half way between at 0.4 Å. Where a band edge is made of d levels whose shell isn't full, DD-RSH-CAM's gap can be far too wide: by 1 to 3 eV in the monoxides from MnO to NiO (Liu et al., 2020, J. Phys.: Condens. Matter 32, 015502). In our tests it is 0.7 eV too wide in TiO₂, whose shell is empty, and in LiCoO₂, whose cobalt has no moment, it is 6.5 eV where HSE06 gives 4.2. In our tests DD-RSH-CAM gives Cu₂O its measured gap, but makes those of CuCl, CuBr and CuI 0.5 to 0.8 eV too wide.", "As the Fermi level rises through the gap, the defect's charge goes from +1 to 0, then −1. (+1/0) lies 0.44 eV above the valence-band top and 2.37 eV below the conduction-band bottom. (0/−1) lies 0.73 eV above the valence-band top and 2.07 eV below the conduction-band bottom.", "Counting from the valence-band top, the study from r²SCAN+rVV10's energies, in HSE06's gap of 2.3 eV, has (0/−1) at 0.79 eV. That puts (0/−1) 1.54 eV below HSE06's conduction-band bottom.", "At a charge of −1, it has 4 S at 2.32 Å and 4 Cu at 2.72 Å, where W had 4 S at 2.23 Å and 4 Cu at 2.70 Å. At a charge of 0, with one unpaired electron and 40% of the atoms' spin on two S and one Nb, it has 4 S at 2.30 Å and 4 Cu at 2.72 Å, where W had 4 S at 2.23 Å and 4 Cu at 2.70 Å. At a charge of +1, with two unpaired electrons and 76% of the atoms' spin on two Cu, it has 4 S at 2.31 Å and 4 Cu at 2.72 Å, where W had 4 S at 2.23 Å and 4 Cu at 2.70 Å.", "At a charge of +1, DD-RSH-CAM leaves a force of 1.8 eV/Å, net of any in the perfect cell, on an atom, so that state might gain up to some tenths of an eV by relaxing."]}, "run_times": {"this_property": ["Our DFT code, r²SCAN DFPT permittivity and Born charges with their ground state (7 atoms, 5×5×5 k-mesh, further k-points of its own for the field's response): 41 s on 4 vCPUs (Intel Xeon).", "Our DFT code, RPA@r²SCAN dielectric matrix at one q-point with its ground state (7 atoms, 4 k-points, 1,321 empty bands, 150 eV screening cutoff): 21 s on 16 vCPUs (AMD EPYC).", "Our DFT code, DD-RSH-CAM single point (7 atoms, 75 k-points): 30 s on 16 vCPUs (AMD EPYC).", "Our DFT code, DD-RSH-CAM's screened stand-in single point with band energies (7 atoms, 75 k-points, bands at 5 k-points): 61 s on 16 vCPUs (AMD EPYC).", "Our DFT code, r²SCAN single point, 2 runs (7 atoms): 7 s (75 k-points) and 10 s (245 k-points) on 4 vCPUs (AMD EPYC).", "Our DFT code, r²SCAN single point with band energies, 3 runs (7 atoms, 75 k-points): from 9 s (bands at 12 k-points) to 14 s (bands at 63 k-points) on 4 vCPUs (AMD EPYC), summing to 34 s.", "Our DFT code, HSE06 single point with band energies (7 atoms, 75 k-points, bands at 5 k-points): 45 s on 16 vCPUs (AMD EPYC).", "Our DFT code, r²SCAN single point with band energies (7 atoms, 147 k-points, bands at 4 k-points): 9 s on 4 vCPUs (AMD EPYC).", "Our DFT code, r²SCAN DFPT Γ-point phonons, permittivity and Born charges with their ground state (7 atoms, 5×5×5 k-mesh, further k-points of its own for the field's response): 22 s on 16 vCPUs (AMD EPYC).", "pydefect, finite-size charge corrections, 16 runs: 2 to 3 s each on 4 vCPUs (AMD EPYC), summing to 35 s.", "Its runs, timed or not, include those on the perfect crystal, and the semilocal search for the defect's structures."]}}